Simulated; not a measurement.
{"film": "amorphous In–Sn–Zn oxide (In:Sn:Zn = 1:1:1)", "defect": "one added H", "series": "Added H atoms in amorphous In–Sn–Zn oxide (In:Sn:Zn = 1:1:1), from site to site", "method": "Plane-wave PAW DFT in our DFT code, at the one k-point (¼, ¼, ¼) and at the film's own fixed lattice. r²SCAN found the structures, with the middle of a smooth cutoff at 330 eV in the searches and then at 540 eV. HSE06, DD-PBE0 and HISS are single points at those structures, at 510 eV. DD-PBE0 has 1/ε∞ = 0.256 of exact exchange, by the film's calculated ε∞, and HISS is a double range-separated hybrid. An even number of electrons was relaxed without spin, and then tested for a lower magnetic state in r²SCAN, but in the hybrids only at saddles with a narrow gap. \"HSE06, relaxed\" is no single point, but has each structure converged again in HSE06. At each charge DFT relaxed starting structures about the site, and for a full shell that stayed there a learned potential proposed more. The lowest form at the site was taken, which needn't be the lowest in the cell. Where hops were searched, it then settled, step by step, into any lower minimum that it reaches with its electrons kept, either over less than 0.2 eV or, if that minimum is no hop away, by a way no higher than its lowest hop. Values are for the settled form unless they say otherwise. H was searched throughout one sphere, of radius 3.5 Å about an O, so its forms lie at different places. At +1 it's a hydroxyl. At −1 it was searched as H⁻ on metal, and separately as a hydroxyl beside two electrons that metals trap within 4.2 Å of the H, and a level takes the lower of those in each method unless it says otherwise. That second search mostly began by drawing two metals together as the O between them made way, or by making room for a lone pair on any Sn, Sb or Ge. It had no learned potential, hops or settling, so how fast its form arises is unknown, and charge 0 wasn't started from it. A hop moves an O or H by over 1.5 Å to another site, or changes what an H is bonded to. It keeps any trapped electrons at every minimum and saddle on its way, and in r²SCAN has a barrier back of at least 0.15 eV. Its barrier is r²SCAN's highest saddle over the start, with no zero-point energy or correction for images. Where it has several, those within 0.1 eV of that one were tested too, and some lower ones, as where its prefactor is large. Its rate adds the waiting time over any of them that lengthens the wait by a quarter or more in some method. An untested one may still be the slowest. A rate is along that one way, and counts no time in any minimum but the start. A hop's end may fall further. A single hop may be undone, so these aren't the activation energies of diffusion. Climbing-image nudged elastic bands (NEBs) ran towards the likeliest neighbouring minima. A saddle was sought at each hump, and any that converged was relaxed down both sides, until saddles, or NEBs with no hump, joined the two ends, or a few rounds had run. The lowest hops found are given, with each sort of end in turn. Rates are from harmonic transition-state theory with quantum modes and no thermal expansion, times Skodje and Truhlar's tunnelling factor for a parabolic barrier. A prefactor is one saddle's rate divided by exp(−barrier/kT), so it includes the zero-point energy, which the barrier leaves out. Every method's rate has r²SCAN's prefactor, in which any other mode within 15 cm⁻¹ of zero counts as 15. The modes are the whole cell's, at the lower cutoff. Structures and charges are r²SCAN's. A metal counts as bonded to O and to H within 2.65 and 2.45 Å for In, 2.6 and 2.35 Å for Sn and 2.5 and 2.25 Å for Zn. A bond to O is broken or made if it passes that by 0.15 Å on both sides. Coordinates are in Å from the O, the vacant site, the H or the middle of two H.", "film's_making": "The film is modelled by 6 cubic and periodic cells of 150 atoms, with no surface and no hydrogen of their own. They're fully oxidised (In at +3, Sn at +4, Zn at +2), so no cation dopes them, and they have no carriers. A learned potential cooled each from a melt, at 30 K/ps from 1,900 to 700 K, at no pressure. Its cations began mixed at random, and cells so small can't show whether they would separate. 1 more of this film's cells was dropped for beginning to crystallise. r²SCAN relaxed the cells to zero pressure, though a cube keeps a shear stress, mostly of 1 to 2 GPa, and aged them: it put a vacancy (neutral, and +2) or a proton at each O, or a hydride beside each metal atom, relaxed, undid that and relaxed again, and kept forms that were over 0.04 eV lower with no O–O or metal–metal bond. A wider search can still find lower ones. A sputtered or ALD film isn't made so, and its structure may differ.", "known_errors": "A random sample of defects was repeated, across some tens of amorphous oxides of In or Sn with various other cations. At the same structures, 55 r²SCAN barriers differed in VASP by 0.04 eV (root mean square; 5% of their mean). Against the RPA at the same structures, 227 barriers differed by 14% of their mean in r²SCAN, 8% in HSE06, 7% in DD-PBE0 and 18% in HISS (root mean squares). On average r²SCAN's were 7% lower, and HISS's 7% higher. The following tests are of the same methods in amorphous In–Ga–Zn oxides, and not in this film. At 34 sites r²SCAN's search was repeated with twice the effort and another seed. Of their 50 lowest barriers, 37 stayed within 0.05 eV. The rest moved by a median of 24%, and three several-fold, mostly as the defect began in another form. At the full cutoff and with opposite finite differences, 12 hops' r²SCAN prefactors moved by 0.08 of a decade (root mean square; 20%), but the harmonic approximation itself wasn't tested. Converged again in cells eight times as large, in r²SCAN at the lower cutoff, 61 barriers moved by 0.10 eV (root mean square; 12% of their mean), and most where the defect rearranges the film widely. Nine more had saddles whose filled level lay over r²SCAN's conduction edge or within 0.3 eV of it, and at least four of those ionised. Even with their electrons kept at the defect, the nine fell by 25% on average (17% in HSE06 at those structures), and two by over 75%. ", "lab_check": "Nothing that this method gives for defects in this film has been checked against measurements. Against six measured amorphous oxides with Sn or Mg, HSE06's gaps were on average 31% too narrow, and HISS's and DD-PBE0's 12 and 15% off (root mean squares). What follows is of the same method in oxides of In, Ga and Zn alone. We found no measurement of single hops in a film, or of H⁻'s, so only H⁺'s long-range diffusion was tested. For H⁺ in crystalline In₂O₃, HSE06's diffusivity at 450 °C was 6 times the measured one, within our bar of 30 times, but its activation energy was 44% (0.21 eV) too high, which misses our bar of 25%. In amorphous InGaZnO₄, HSE06's diffusivity (a geometric mean of eight cells) was off from four measured ones by a factor of 12 (from the logarithms' root mean square), within the bar of 30, being about 12 times too low at 100 °C and 19 times too high at 400. Its activation energy was 54% (0.44 eV) over the slope through those four, which misses the bar of 25%, and the other methods' were 46 to 68% over. The search was widened after the first comparison, in which HSE06 had a factor of 14 and 61%. The four are from one study, by way of a later paper's figure, of films rich in H whose ratio we took to be 1:1:1, and don't lie on one line: deuterium's slope up to 200 °C is 0.89 eV, and H's from 300 °C is 1.29. In crystalline ZnO, where we set no bar as measured slopes disagree, HSE06's diffusivity at 300 °C was about 85 times two measured ones, which traps may lower. Models of films' anneals and transistors' drift that were built on like calculations have missed their tests against measurements.", "cell": {"atoms": "In20 Sn20 Zn20 O90", "side_Å": 12.4, "film's_density_g/cm³": 6.49}, "site": "cell 2, site 106, an O that was chosen at random, apart from its cell's others", "charges": [{"charge": "+1", "start": {"hydrogen_is": "a hydroxyl", "hydrogen": [{"nearest_O_Å": 1.017, "next_O_Å": 1.56, "between_those_O_Å": 2.58, "nearest_O's_metals": "Zn at 1.99 Å (4 O), Sn at 2.08 Å (6 O), Zn at 2.28 Å (5 O)", "Bader_charge_e": 0.62}]}, "search": "30 relaxations at neighbouring places, 66 NEBs and 64 saddles", "hops": [{"hop": "the proton moves to another O", "saddles_on_the_way": 1, "at_the_highest": "a rearrangement on the way", "H_moves_Å": [0.35], "film's_change": {"furthest_move": "Zn by 1.54 Å", "move_over_0.5_Å": "2 Zn, 2 O and 1 In", "bonds_broken": "1 In–O, 2 Sn–O and 4 Zn–O", "bonds_made": "1 In–O and 2 Zn–O"}, "saddle": {"its_unstable_mode_moves_most": "Zn", "hydrogen": [{"nearest_O_Å": 1.063, "next_O_Å": 1.41, "between_those_O_Å": 2.47, "nearest_O's_metals": "Zn at 2.03 Å (4 O), Zn at 2.04 Å (4 O), Sn at 2.07 Å (6 O)", "Bader_charge_e": 0.63}], "moving_O's_metals": "Zn at 1.92 Å (4 O), Sn at 2.01 Å (5 O), Zn at 2.32 Å (5 O), Zn at 2.37 Å (4 O)", "atoms_within_3.5_Å_of_the_moving_O_xyz": "O 0.00 0.00 0.00; Zn 1.51 0.63 1.00; Sn -0.27 0.54 -1.92; Zn -0.14 -2.26 -0.50; Zn -0.68 -0.95 2.06; H 1.54 -1.73 1.27; O -0.59 -1.46 -2.16; O 1.34 -1.09 2.09; O -1.69 -2.08 0.89; O 0.56 2.32 -1.54; O 2.88 0.45 -0.35; O 1.78 -2.49 0.11; O -1.40 0.66 2.76; O -2.20 2.30 -0.05; O -2.19 0.77 -2.39; Zn 2.95 -1.40 -1.02", "imaginary_wavenumber_cm⁻¹": 80}, "end": {"hydrogen_is": "a hydroxyl", "hydrogen": [{"nearest_O_Å": 1.028, "next_O_Å": 1.52, "between_those_O_Å": 2.55, "nearest_O's_metals": "Zn at 2.03 Å (4 O), Sn at 2.09 Å (6 O), Zn at 2.19 Å (4 O)", "Bader_charge_e": 0.63}]}, "end_over_the_start_eV": {"r²SCAN": 0.01, "HSE06": -0.15, "DD-PBE0": -0.16, "HISS": -0.46}, "barrier_eV": {"r²SCAN": 0.25, "HSE06": 0.17, "DD-PBE0": 0.17, "HISS": 0.03, "HSE06, relaxed": 0.22}, "barrier's_range_across_methods": {"eV": 0.22, "percent_of_their_mean": 131}, "repeats": [{"method": "Exact exchange with RPA correlation in our DFT code, on r²SCAN's orbitals, with a screening cutoff of 200 eV and at the same k-point and structures. The program warns of so coarse a mesh, but in one InGaZnO₄ cell a 2×2×2 one moved a level and two barriers by under 0.01 eV (about 1% of a barrier).", "barrier_eV": 0.26}], "zero-point_change_eV": 0.01, "rates": {"100 °C": {"prefactor_THz": 3.7, "log10_of_the_rate_per_second": {"r²SCAN": 9.2, "HSE06": 10.3, "DD-PBE0": 10.3, "HSE06, relaxed": 9.7}, "range_in_decades": 1.1, "H's_rate_over_D's": 1.3}, "250 °C": {"prefactor_THz": 3.5, "log10_of_the_rate_per_second": {"r²SCAN": 10.2, "HSE06": 10.9, "DD-PBE0": 10.9, "HSE06, relaxed": 10.5}, "range_in_decades": 0.8, "H's_rate_over_D's": 1.2}, "400 °C": {"prefactor_THz": 3.3, "log10_of_the_rate_per_second": {"r²SCAN": 10.7, "HSE06": 11.2, "DD-PBE0": 11.3, "HSE06, relaxed": 10.9}, "range_in_decades": 0.6, "H's_rate_over_D's": 1.2}}, "notes": ["At the end, relaxing in HSE06 led to another structure, with a move of 0.7 Å, so that has no value.", "No rate is given where the highest saddle counted, with its zero-point energy, is under 2kT, or where it would pass kT/h, as the theory then fails."]}, {"hop": "the proton moves to another O", "saddles_on_the_way": 2, "at_the_highest": "H turns on its O", "H_moves_Å": [3.36], "film's_change": {"furthest_move": "In by 0.65 Å", "move_over_0.5_Å": "1 In, 1 O and 1 Zn", "bonds_broken": "1 In–O and 2 Sn–O", "bonds_made": "1 In–O and 1 Zn–O"}, "saddle": {"its_unstable_mode_moves_most": "H", "hydrogen": [{"nearest_O_Å": 0.962, "next_O_Å": 2.23, "between_those_O_Å": 2.97, "nearest_O's_metals": "Zn at 1.96 Å (4 O), Sn at 2.03 Å (6 O)", "Bader_charge_e": 0.57}], "atoms_within_3.5_Å_of_the_moving_H_xyz": "H 0.00 0.00 0.00; O 0.94 -0.12 -0.16; Zn -2.00 0.79 -0.51; O -1.81 -1.20 -0.50; Sn 1.36 -1.96 0.60; Zn 1.87 1.13 -1.34; O 0.02 1.52 2.14; O -0.43 -2.01 1.73; O -1.11 2.51 -0.43; Zn 0.31 2.88 0.82; O -1.80 1.04 -2.43; O 1.20 -2.65 -1.36; O 2.22 -0.90 2.16; O -3.01 0.57 1.10; Sn -2.58 -1.45 1.36; O 1.75 2.90 -0.53; O 1.59 0.32 -3.06", "imaginary_wavenumber_cm⁻¹": 533}, "end": {"hydrogen_is": "a hydroxyl", "hydrogen": [{"nearest_O_Å": 0.975, "next_O_Å": 2.11, "between_those_O_Å": 2.98, "nearest_O's_metals": "In at 2.06 Å (5 O), Sn at 2.23 Å (6 O)", "Bader_charge_e": 0.62}]}, "end_over_the_start_eV": {"r²SCAN": -0.08, "HSE06": -0.12, "DD-PBE0": -0.13, "HISS": -0.27, "HSE06, relaxed": -0.08}, "barrier_eV": {"r²SCAN": 0.57, "HSE06": 0.59, "DD-PBE0": 0.59, "HISS": 0.58, "HSE06, relaxed": 0.64}, "barrier's_range_across_methods": {"eV": 0.06, "percent_of_their_mean": 11}, "zero-point_change_eV": -0.02, "rates": {"100 °C": {"prefactor_THz": 66.0, "log10_of_the_rate_per_second": {"r²SCAN": 6.1, "HSE06": 5.8, "DD-PBE0": 5.8, "HISS": 5.9, "HSE06, relaxed": 5.2}, "range_in_decades": 0.9, "H's_rate_over_D's": 1.4}, "250 °C": {"prefactor_THz": 71.0, "log10_of_the_rate_per_second": {"r²SCAN": 8.3, "HSE06": 8.2, "DD-PBE0": 8.2, "HISS": 8.2, "HSE06, relaxed": 7.7}, "range_in_decades": 0.6, "H's_rate_over_D's": 1.3}, "400 °C": {"prefactor_THz": 78.0, "log10_of_the_rate_per_second": {"r²SCAN": 9.6, "HSE06": 9.5, "DD-PBE0": 9.5, "HISS": 9.5, "HSE06, relaxed": 9.1}, "range_in_decades": 0.5, "H's_rate_over_D's": 1.2}}}, {"hop": "the proton moves to another O", "saddles_on_the_way": 1, "H_moves_Å": [3.23], "film's_change": {"furthest_move": "Zn by 1.07 Å", "move_over_0.5_Å": "1 Zn and 1 In", "bonds_broken": "1 In–O, 1 Sn–O and 3 Zn–O", "bonds_made": "1 In–O and 1 Zn–O"}, "saddle": {"its_unstable_mode_moves_most": "H", "hydrogen": [{"nearest_O_Å": 1.182, "next_O_Å": 1.31, "between_those_O_Å": 2.49, "nearest_O's_metals": "Zn at 2.03 Å (4 O), Zn at 2.08 Å (5 O), Sn at 2.12 Å (6 O)", "Bader_charge_e": 0.63}], "atoms_within_3.5_Å_of_the_moving_H_xyz": "H 0.00 0.00 0.00; O 0.92 0.49 0.56; O -1.07 -0.46 -0.60; Zn -0.18 0.10 2.28; Zn -0.02 -0.64 -2.33; Zn 1.38 1.87 -0.85; O 0.06 1.48 -2.13; O -1.42 2.25 0.67; O -1.15 -1.83 1.70; O 1.83 -1.07 -1.81; Sn -1.34 -2.48 -0.29; Zn -2.90 0.12 -0.99; Sn 2.78 -0.12 1.37; O 0.65 -3.06 0.12; O 1.41 -1.03 2.66; Zn 0.28 2.80 1.85; O -0.81 -2.47 -2.26", "imaginary_wavenumber_cm⁻¹": 968}, "end": {"hydrogen_is": "a hydroxyl", "hydrogen": [{"nearest_O_Å": 0.982, "next_O_Å": 1.95, "between_those_O_Å": 2.9, "nearest_O's_metals": "Zn at 2.12 Å (5 O), Zn at 2.14 Å (5 O), Sn at 2.16 Å (6 O)", "Bader_charge_e": 0.61}]}, "end_over_the_start_eV": {"r²SCAN": -0.01, "HSE06": -0.02, "DD-PBE0": -0.03, "HISS": -0.1, "HSE06, relaxed": 0.0}, "barrier_eV": {"r²SCAN": 1.03, "HSE06": 1.05, "DD-PBE0": 1.05, "HISS": 1.07, "HSE06, relaxed": 1.1}, "barrier's_range_across_methods": {"eV": 0.07, "percent_of_their_mean": 6}, "zero-point_change_eV": -0.08, "rates": {"100 °C": {"prefactor_THz": 57.0, "log10_of_the_rate_per_second": {"r²SCAN": -0.1, "HSE06": -0.5, "DD-PBE0": -0.5, "HISS": -0.6, "HSE06, relaxed": -1.0}, "range_in_decades": 0.9, "H's_rate_over_D's": 4.7}, "250 °C": {"prefactor_THz": 19.0, "log10_of_the_rate_per_second": {"r²SCAN": 3.4, "HSE06": 3.1, "DD-PBE0": 3.1, "HISS": 3.0, "HSE06, relaxed": 2.7}, "range_in_decades": 0.7, "H's_rate_over_D's": 2.8}, "400 °C": {"prefactor_THz": 11.0, "log10_of_the_rate_per_second": {"r²SCAN": 5.4, "HSE06": 5.2, "DD-PBE0": 5.2, "HISS": 5.1, "HSE06, relaxed": 4.9}, "range_in_decades": 0.5, "H's_rate_over_D's": 2.2}}}], "notes": ["It also shifts to and from a neighbouring place, over less than 0.2 eV and with too low a barrier back to count as a hop."]}, {"charge": "−1", "start": {"hydrogen_is": "H on metal", "hydrogen": [{"nearest_O_Å": 2.458, "its_metals": "Zn at 1.56 Å (3 O), Sn at 1.95 Å (6 O)", "Bader_charge_e": -0.42}]}, "search": "42 relaxations at neighbouring places, 12 NEBs and 20 saddles", "ionising": "It can give electrons to the conduction band, as it becomes a hydroxyl. In r²SCAN the lowest such way found has its top 0.88 eV over the start. That is only an upper bound, and has no rate, since the band lies well over its true edge at this k-point.", "hops": [{"hop": "H moves among the metals", "saddles_on_the_way": 1, "H_moves_Å": [3.55], "film's_change": {"furthest_move": "O by 1.86 Å", "move_over_0.5_Å": "3 O and 3 Zn", "bonds_broken": "1 Sn–O and 4 Zn–O", "bonds_made": "5 Zn–O"}, "saddle": {"its_unstable_mode_moves_most": "H", "hydrogen": [{"nearest_O_Å": 2.237, "its_metals": "Zn at 1.59 Å (4 O)", "Bader_charge_e": -0.4}], "atoms_within_3.5_Å_of_the_moving_H_xyz": "H 0.00 0.00 0.00; Zn 0.07 1.20 -1.05; O -0.85 -1.92 0.78; Sn -0.73 -1.88 -1.28; O -1.08 -0.15 -2.25; O 1.96 1.62 -0.20; Zn -1.59 -0.68 2.01; O 1.38 -2.33 -0.76; In 1.19 -2.19 1.37; O 2.24 -0.38 1.72; O -0.95 2.69 -0.34; O -1.61 1.17 2.37; O -3.41 0.73 -0.25", "imaginary_wavenumber_cm⁻¹": 136}, "end": {"hydrogen_is": "H on metal", "hydrogen": [{"nearest_O_Å": 2.512, "its_metals": "Zn at 1.71 Å (4 O), In at 1.87 Å (4 O)", "Bader_charge_e": -0.44}]}, "end_over_the_start_eV": {"r²SCAN": -0.39, "HSE06": -0.5, "DD-PBE0": -0.5, "HISS": -0.52, "HSE06, relaxed": -0.49}, "barrier_eV": {"r²SCAN": 0.74, "HSE06": 0.66, "DD-PBE0": 0.66, "HISS": 0.61, "HSE06, relaxed": 0.66}, "barrier's_range_across_methods": {"eV": 0.14, "percent_of_their_mean": 21}, "zero-point_change_eV": -0.02, "rates": {"100 °C": {"prefactor_THz": 30.0, "log10_of_the_rate_per_second": {"HSE06": 4.6, "DD-PBE0": 4.5, "HISS": 5.3, "HSE06, relaxed": 4.5}, "range_in_decades": 0.8, "H's_rate_over_D's": 1.4}, "250 °C": {"prefactor_THz": 29.0, "log10_of_the_rate_per_second": {"HSE06": 7.1, "DD-PBE0": 7.1, "HISS": 7.6, "HSE06, relaxed": 7.1}, "range_in_decades": 0.6, "H's_rate_over_D's": 1.3}, "400 °C": {"prefactor_THz": 28.0, "log10_of_the_rate_per_second": {"HSE06": 8.5, "DD-PBE0": 8.5, "HISS": 8.9, "HSE06, relaxed": 8.5}, "range_in_decades": 0.4, "H's_rate_over_D's": 1.2}}, "notes": ["At the saddle, in r²SCAN, the highest filled level lies over the conduction edge or within 0.3 eV of it, so in a larger cell the band may take its electrons."]}]}], "note_on_the_runs": "A run of rough relaxations has up to four, with the time of all and the steps of the longest.", "run_times": ["rough r²SCAN relaxations of a search, in our DFT code, 21 runs (151 atoms): 186 to 1,081 s each on 4 vCPUs (AMD EPYC, Intel Xeon).", "rough r²SCAN bands, with their saddles and descents, in our DFT code, 78 runs (151 atoms): 161 to 6,120 s each on 4 vCPUs (AMD EPYC, Intel Xeon).", "r²SCAN saddle search and single point, in our DFT code, 5 runs (151 atoms): 288 to 1,226 s each on 8 vCPUs (AMD EPYC, Intel Xeon).", "single points in HSE06, DD-PBE0, HISS, with the search for lower states, in our DFT code, 6 runs (151 atoms): 545 to 1,246 s each on 16 vCPUs (AMD EPYC, Intel Xeon).", "HSE06 saddle search and single point, in our DFT code, 4 runs (151 atoms): 513 to 1,214 s each on 16 vCPUs (AMD EPYC, Intel Xeon).", "r²SCAN relaxation and single point, in our DFT code, 4 runs (151 atoms): 293 to 730 s each on 8 vCPUs (Intel Xeon).", "HSE06 relaxation and single point, in our DFT code, 3 runs (151 atoms): 326 to 593 s each on 16 vCPUs (AMD EPYC, Intel Xeon).", "the whole cell's rough r²SCAN force constants, by finite differences, in our DFT code, 7 runs (151 atoms): 147 to 167 s each on one H100.", "single points in HSE06, DD-PBE0, HISS, with the search for lower states, in our DFT code (151 atoms): 40 s on one H100.", "HSE06 relaxation and single point, in our DFT code (151 atoms): 24 s on one H100.", "single point with r²SCAN, then the RPA, in our DFT code, 3 runs (151 atoms): 73 s each on one H100.", "single points in HSE06, DD-PBE0, HISS, with the search for lower states, in our DFT code (151 atoms): 1,555 s on 32 vCPUs (Intel Xeon).", "single points in r²SCAN, HSE06, DD-PBE0, HISS, with the search for lower states, in our DFT code, 2 runs (151 atoms): 51 to 58 s each on one H100."]}